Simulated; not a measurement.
{"material": "CuPd(110) on TiSi₂(010) (C54 structure)", "family": "metal films on ceramics with which they would react", "design": {"metal": "CuPd(110)", "substrate": "TiSi2(010)"}, "interface": "CuPd(110) on TiSi₂(010) (C54 structure)", "metal_structure": "caesium chloride", "model": "A clean film on a clean face, at 0 K. It is strained to a common cell with at least six of its atoms to a layer, and never to a smaller one or a multiple of that, even where the two lattices match, so it usually meets the face at many different sites. The work of adhesion is the work to part them, or twice the metal's surface energy if that is less. The contact angle follows from it by the Young–Dupré equation.", "method": "r²SCAN+rVV10 with PAW at 450 eV, in the DFT code. The learned potential PET-MAD searched for the face's reconstruction and the film's placing, and DFT relaxed the lowest that it found, with the ceramic's lower half held and the film's outer layers rigid. There is no dipole correction. Each material's crystal and surface energy, and an insulator's band edges, were calculated once beforehand, and aren't among this design's timed runs.", "check_against_measurements": {"summary": "This method failed its check. On 45 pairs that would react, changes in the work of adhesion were 1.3 J/m² from those of liquid drops, mostly read at second hand, where 0.45 was allowed and predicting none gives 0.94. Under half of the large changes had the right sign. The drops' works were divided by 0.78, for temperature. A real drop lies on the products of its reaction, while this film lies on the unreacted crystal. The angle was not scored, and the height and any barrier are unchecked.", "properties": {}}, "warnings": ["The film is perfectly ordered, and none of its elements is let gather at a face. Its contact angle is only formal."], "work_of_adhesion_J_per_m2": 3.51, "work_to_part_J_per_m2": 3.51, "work_to_part_before_sides_relax_J_per_m2": 4.02, "work_to_part_by_PET_MAD_J_per_m2": 3.0, "given_back_as_sides_relax_J_per_m2": {"film": 0.41, "ceramic": 0.1}, "contact_angle_degrees": 37, "metal_surface_energy_J_per_m2": 1.95, "ceramic_surface_energy_mean_of_both_faces_J_per_m2": 2.17, "first_layer_above_highest_ceramic_atom_angstrom": 1.53, "first_layer_to_nearest_ceramic_atom": {"Cu–Si": {"least_angstrom": 2.3, "mean_angstrom": 2.5, "film_atoms": 8, "film_atoms_near_the_least": 7, "near_means_within_angstrom": 0.35}, "Cu–Ti": {"least_angstrom": 2.52, "mean_angstrom": 2.72, "film_atoms": 8, "film_atoms_near_the_least": 6, "near_means_within_angstrom": 0.35}, "Pd–Si": {"least_angstrom": 2.25, "mean_angstrom": 2.32, "film_atoms": 8, "film_atoms_near_the_least": 8, "near_means_within_angstrom": 0.35}, "Pd–Ti": {"least_angstrom": 2.76, "mean_angstrom": 2.98, "film_atoms": 8, "film_atoms_near_the_least": 7, "near_means_within_angstrom": 0.35}}, "in_the_top_angstrom_of_a_cell_of_the_bare_face": "1 Si and 1 Ti", "area_angstrom2": 101.5, "film_principal_strains": [0.0149, 0.0053], "angle_as_laid_between_film_shortest_in_plane_bond_and_face_shortest_repeat_degrees": 55.0, "k_mesh": [3, 2, 1], "crystals": ["TiSi₂ is indexed in Fddd, with a = 4.771 Å, b = 8.210 Å, c = 8.514 Å, as DFT relaxed it. It started from the Crystallography Open Database's entry 1532210, which PET-MAD relaxed first.", "CuPd is indexed in Pm-3m, with a = 2.966 Å, as DFT relaxed it. It started from the Crystallography Open Database's entry 9008813, which PET-MAD relaxed first."], "structure_relaxed_by_PET_MAD": {"cell_angstrom": [[0.0, 8.514, 0.0], [-11.927, 4.257, 0.0], [0.0, 0.0, 26.229]], "elements": ["Si", "Si", "Si", "Si", "Si", "Ti", "Ti", "Ti", "Ti", "Ti", "Si", "Si", "Si", "Si", "Si", "Si", "Si", "Si", "Si", "Si", "Ti", "Ti", "Ti", "Ti", "Ti", "Si", "Si", "Si", "Si", "Si", "Si", "Si", "Si", "Si", "Si", "Ti", "Ti", "Ti", "Ti", "Ti", "Si", "Si", "Si", "Si", "Si", "Si", "Si", "Si", "Si", "Si", "Ti", "Ti", "Ti", "Ti", "Ti", "Si", "Si", "Si", "Si", "Si", "Pd", "Pd", "Pd", "Pd", "Pd", "Pd", "Pd", "Pd", "Cu", "Cu", "Cu", "Cu", "Cu", "Cu", "Cu", "Cu", "Pd", "Pd", "Pd", "Pd", "Pd", "Pd", "Pd", "Pd", "Cu", "Cu", "Cu", "Cu", "Cu", "Cu", "Cu", "Cu", "Pd", "Pd", "Pd", "Pd", "Pd", "Pd", "Pd", "Pd", "Cu", "Cu", "Cu", "Cu", "Cu", "Cu", "Cu", "Cu", "Pd", "Pd", "Pd", "Pd", "Pd", "Pd", "Pd", "Pd", "Cu", "Cu", "Cu", "Cu", "Cu", "Cu", "Cu", "Cu"], "positions_angstrom": [[-4.568, 4.036, 5.5], [-6.954, 8.292, 5.5], [-9.339, 4.036, 5.5], [-11.724, 8.292, 5.5], [-2.183, 8.292, 5.5], [-8.386, 6.332, 6.058], [-10.771, 10.589, 6.058], [-1.23, 2.076, 6.058], [-3.615, 6.332, 6.058], [-6.001, 10.589, 6.058], [-7.096, 4.261, 6.697], [-9.482, 8.518, 6.697], [-11.867, 4.261, 6.697], [-2.326, 4.261, 6.697], [-4.711, 8.518, 6.697], [-6.004, 6.425, 7.199], [-8.389, 10.682, 7.199], [-10.774, 6.425, 7.199], [-1.233, 6.425, 7.199], [-3.618, 2.168, 7.199], [-4.798, 4.279, 8.166], [-7.184, 8.536, 8.166], [-9.569, 4.279, 8.166], [-0.028, 4.279, 8.166], [-2.413, 8.536, 8.166], [-8.349, 6.386, 8.786], [-10.734, 10.642, 8.786], [-1.193, 2.128, 8.786], [-3.578, 6.386, 8.786], [-5.963, 2.128, 8.786], [-7.178, 4.256, 9.352], [-9.556, 8.53, 9.367], [-0.008, -0.003, 9.347], [-2.4, 4.256, 9.336], [-4.795, 8.508, 9.342], [-5.977, 6.381, 10.126], [-8.365, 10.664, 10.137], [-10.753, 6.409, 10.101], [-1.212, 6.39, 10.104], [-3.571, 2.119, 10.12], [-4.778, 4.241, 10.864], [-7.163, 8.499, 10.884], [-9.598, 4.284, 10.942], [-0.008, 4.322, 10.978], [-2.416, 8.467, 10.857], [-8.333, 6.395, 11.498], [-10.752, 10.687, 11.614], [-1.108, 2.225, 11.286], [-3.509, 6.371, 11.317], [-5.776, 2.164, 11.459], [-7.208, 4.188, 12.102], [-9.535, 8.549, 12.133], [-0.095, 8.529, 12.131], [-2.535, 4.114, 12.209], [-4.825, 8.435, 12.147], [-5.485, 5.926, 12.668], [-7.807, 10.252, 12.642], [-10.639, 6.345, 12.705], [-1.288, 6.302, 12.727], [-2.646, 1.237, 12.873], [-0.578, 2.13, 14.087], [0.557, 6.436, 14.124], [-3.324, 6.446, 13.948], [-3.113, 2.728, 14.576], [-5.974, 7.007, 14.596], [-5.939, 2.18, 14.046], [-8.692, 6.471, 14.018], [-8.808, 11.192, 14.493], [-1.345, 4.662, 14.496], [-1.502, 8.239, 14.412], [-4.191, 8.871, 14.556], [-4.819, 4.462, 14.348], [-7.737, 8.783, 14.395], [-7.205, 4.568, 14.59], [-10.586, 8.247, 14.473], [-10.507, 4.621, 14.382], [0.08, 4.836, 16.555], [-0.049, 0.542, 16.491], [-2.867, 9.17, 16.59], [-3.041, 4.784, 16.471], [-5.988, 9.028, 16.485], [-5.911, 4.977, 16.639], [-9.013, 9.134, 16.519], [-8.935, 4.785, 16.488], [-1.395, 2.767, 16.523], [-1.508, 6.86, 16.437], [-4.288, 7.026, 16.496], [-4.646, 2.686, 16.511], [-7.617, 6.976, 16.501], [-7.316, 11.227, 16.518], [-10.426, 6.865, 16.474], [-10.471, 11.257, 16.525], [0.016, 2.788, 18.631], [0.016, 7.045, 18.631], [-2.966, 7.045, 18.631], [-2.966, 2.788, 18.631], [-5.947, 7.045, 18.631], [-5.947, 2.788, 18.631], [-8.929, 7.045, 18.631], [-8.929, 11.302, 18.631], [-1.475, 4.917, 18.631], [-1.475, 9.174, 18.631], [-4.456, 9.174, 18.631], [-4.456, 4.917, 18.631], [-7.438, 9.174, 18.631], [-7.438, 4.917, 18.631], [-10.42, 9.174, 18.631], [-10.42, 4.917, 18.631], [0.016, 4.917, 20.728], [0.016, 0.66, 20.728], [-2.966, 9.174, 20.728], [-2.966, 4.917, 20.728], [-5.947, 9.174, 20.728], [-5.947, 4.917, 20.728], [-8.929, 9.174, 20.728], [-8.929, 4.917, 20.728], [-1.475, 2.788, 20.729], [-1.475, 7.045, 20.729], [-4.456, 7.045, 20.729], [-4.456, 2.788, 20.729], [-7.438, 7.045, 20.729], [-7.438, 11.302, 20.729], [-10.42, 7.045, 20.729], [-10.42, 11.302, 20.729]]}, "structure_relaxed_by_DFT": {"cell_angstrom": [[0.0, 8.514, 0.0], [-11.927, 4.257, 0.0], [0.0, 0.0, 26.229]], "elements": ["Si", "Si", "Si", "Si", "Si", "Ti", "Ti", "Ti", "Ti", "Ti", "Si", "Si", "Si", "Si", "Si", "Si", "Si", "Si", "Si", "Si", "Ti", "Ti", "Ti", "Ti", "Ti", "Si", "Si", "Si", "Si", "Si", "Si", "Si", "Si", "Si", "Si", "Ti", "Ti", "Ti", "Ti", "Ti", "Si", "Si", "Si", "Si", "Si", "Si", "Si", "Si", "Si", "Si", "Ti", "Ti", "Ti", "Ti", "Ti", "Si", "Si", "Si", "Si", "Si", "Pd", "Pd", "Pd", "Pd", "Pd", "Pd", "Pd", "Pd", "Cu", "Cu", "Cu", "Cu", "Cu", "Cu", "Cu", "Cu", "Pd", "Pd", "Pd", "Pd", "Pd", "Pd", "Pd", "Pd", "Cu", "Cu", "Cu", "Cu", "Cu", "Cu", "Cu", "Cu", "Pd", "Pd", "Pd", "Pd", "Pd", "Pd", "Pd", "Pd", "Cu", "Cu", "Cu", "Cu", "Cu", "Cu", "Cu", "Cu", "Pd", "Pd", "Pd", "Pd", "Pd", "Pd", "Pd", "Pd", "Cu", "Cu", "Cu", "Cu", "Cu", "Cu", "Cu", "Cu"], "positions_angstrom": [[-4.568, 4.036, 5.5], [-6.954, 8.292, 5.5], [-9.339, 4.036, 5.5], [-11.724, 8.292, 5.5], [-2.183, 8.292, 5.5], [-8.386, 6.332, 6.058], [-10.771, 10.589, 6.058], [-1.23, 2.076, 6.058], [-3.615, 6.332, 6.058], [-6.001, 10.589, 6.058], [-7.096, 4.261, 6.697], [-9.482, 8.518, 6.697], [-11.867, 4.261, 6.697], [-2.326, 4.261, 6.697], [-4.711, 8.518, 6.697], [-6.004, 6.425, 7.199], [-8.389, 10.682, 7.199], [-10.774, 6.425, 7.199], [-1.233, 6.425, 7.199], [-3.618, 2.168, 7.199], [-4.798, 4.279, 8.166], [-7.184, 8.536, 8.166], [-9.569, 4.279, 8.166], [-0.028, 4.279, 8.166], [-2.413, 8.536, 8.166], [-8.349, 6.386, 8.786], [-10.734, 10.642, 8.786], [-1.193, 2.128, 8.786], [-3.578, 6.386, 8.786], [-5.963, 2.128, 8.786], [-7.168, 4.252, 9.368], [-9.55, 8.528, 9.386], [-0.002, -0.006, 9.376], [-2.394, 4.249, 9.367], [-4.782, 8.516, 9.361], [-5.981, 6.395, 10.083], [-8.37, 10.671, 10.105], [-10.742, 6.404, 10.082], [-1.208, 6.387, 10.083], [-3.57, 2.122, 10.126], [-4.799, 4.25, 10.84], [-7.176, 8.505, 10.86], [-9.586, 4.277, 10.893], [0.017, 4.343, 10.935], [-2.428, 8.456, 10.836], [-8.301, 6.385, 11.546], [-10.718, 10.698, 11.696], [-1.074, 2.245, 11.308], [-3.511, 6.364, 11.359], [-5.76, 2.162, 11.51], [-7.205, 4.17, 12.128], [-9.541, 8.526, 12.136], [-0.1, 8.541, 12.125], [-2.515, 4.12, 12.193], [-4.825, 8.428, 12.147], [-5.552, 5.972, 12.624], [-7.837, 10.254, 12.602], [-10.605, 6.321, 12.71], [-1.294, 6.322, 12.718], [-2.68, 1.315, 12.805], [-0.572, 2.16, 14.049], [0.491, 6.473, 14.16], [-3.334, 6.442, 13.928], [-3.139, 2.776, 14.52], [-5.981, 7.028, 14.566], [-5.956, 2.181, 14.031], [-8.708, 6.494, 14.056], [-8.839, 11.198, 14.436], [-1.357, 4.673, 14.489], [-1.56, 8.298, 14.388], [-4.181, 8.894, 14.54], [-4.875, 4.499, 14.316], [-7.747, 8.811, 14.389], [-7.245, 4.579, 14.61], [-10.619, 8.279, 14.458], [-10.536, 4.641, 14.402], [0.071, 4.884, 16.533], [-0.067, 0.577, 16.461], [-2.873, 9.217, 16.559], [-3.053, 4.826, 16.425], [-6.0, 9.064, 16.446], [-5.906, 4.994, 16.603], [-9.029, 9.147, 16.48], [-8.95, 4.818, 16.468], [-1.407, 2.823, 16.467], [-1.521, 6.906, 16.403], [-4.305, 7.078, 16.458], [-4.644, 2.72, 16.469], [-7.596, 7.006, 16.48], [-7.34, 11.263, 16.465], [-10.435, 6.9, 16.443], [-10.46, 11.299, 16.495], [0.009, 2.761, 18.572], [0.009, 7.018, 18.572], [-2.973, 7.018, 18.572], [-2.973, 2.761, 18.572], [-5.954, 7.018, 18.572], [-5.954, 2.761, 18.572], [-8.936, 7.018, 18.572], [-8.936, 11.275, 18.572], [-1.482, 4.889, 18.572], [-1.482, 9.146, 18.572], [-4.464, 9.146, 18.572], [-4.464, 4.889, 18.572], [-7.445, 9.146, 18.572], [-7.445, 4.889, 18.572], [-10.427, 9.146, 18.572], [-10.427, 4.889, 18.572], [0.009, 4.889, 20.67], [0.009, 0.632, 20.67], [-2.973, 9.146, 20.67], [-2.973, 4.889, 20.67], [-5.954, 9.146, 20.67], [-5.954, 4.889, 20.67], [-8.936, 9.146, 20.67], [-8.936, 4.889, 20.67], [-1.482, 2.761, 20.67], [-1.482, 7.018, 20.67], [-4.464, 7.018, 20.67], [-4.464, 2.761, 20.67], [-7.445, 7.018, 20.67], [-7.445, 11.275, 20.67], [-10.427, 7.018, 20.67], [-10.427, 11.275, 20.67]]}, "notes_on_the_results": {"warnings": ["By PET-MAD's energies of known phases, these two would react, by 0.24 eV an atom. This is their contact before any new phase has grown."]}, "run_times": ["search of a film's placings with PET-MAD (124 atoms): 160 s on 16 vCPUs (AMD EPYC).", "r²SCAN+rVV10 relaxation of a slab, 5 runs (60 to 124 atoms): 53 to 512 s each on 16 vCPUs (AMD EPYC)."]}